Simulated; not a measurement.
{"formula": "CaNb2O6", "space_group": "C2/m", "property": "Seebeck coefficient against doping and temperature", "of": {"carriers": "electrons"}, "method": {"name": "Boltzmann equation at a constant relaxation time, on r²SCAN's bands with spin–orbit coupling", "program": "The DFT code and BoltzTraP2 26.3.1", "known_error": "In our only tests with gaps over 1 eV in r²SCAN, on three oxides and TiCoSb, whose gaps reach 2.2 eV, it fell short of all 14 measured coefficients, typically by a third."}, "notes": ["BoltzTraP2 interpolated the bands from 238 k-points that symmetry leaves distinct, and misses further points near the edges by about 1 meV.", "Each mass is that of one parabolic band with as many electrons and the same conductivity or Seebeck coefficient.", "The values without an axis are for grains of all orientations side by side. In so low a symmetry the axes are the conductivity's principal ones, which are found anew at each doping and temperature.", "While one sign of carrier conducts, the coefficient depends on how the relaxation time changes with energy, and not on its length. The second set of values has scattering in proportion to the density of states, which in doped crystals missed measurements by more, nearly always falling short, and sometimes had the wrong sign.", "Doping only moves the Fermi level in the static crystal's bands, which is crude at 10²¹ per cm³. Phonon drag and polarons are left out, and whether the crystal can be so doped or so heated isn't calculated.", "The remaining notes are on the crystal's structure and ground state.", "In a wide-gap oxide of Ti, V, Nb, Ta, Mo or W, the gap in r²SCAN is typically 0 to 15% below the measured edge of absorption, by our tests."], "caution": "Some of these results are doubtful; see the notes after them.", "values": {"net_doping_per_cm3": [1e+18, 1e+19, 1e+20, 1e+21], "seebeck_coefficient_microvolt_per_K": {"300 K": [-571, -374, -187, -64], "600 K": [-677, -479, -286, -132], "900 K": [-747, -549, -354, -176]}, "seebeck_coefficient_with_scattering_by_density_of_states_microvolt_per_K": {"300 K": [-515, -319, -138, -24], "600 K": [-607, -409, -216, -51], "900 K": [-666, -468, -272, -90]}, "seebeck_coefficient_by_axis_microvolt_per_K": {"best conducting": {"300 K": [-573, -376, -190, -72], "600 K": [-686, -489, -296, -143], "900 K": [-758, -559, -364, -186]}, "second": {"300 K": [-566, -369, -181, -45], "600 K": [-655, -457, -262, -98], "900 K": [-715, -517, -321, -142]}, "third": {"300 K": [-568, -370, -181, -22], "600 K": [-646, -448, -252, -79], "900 K": [-709, -511, -315, -140]}}, "conductivity_over_relaxation_time_1e18_per_ohm_m_s": {"300 K": [0.022, 0.22, 2.1, 18], "600 K": [0.019, 0.19, 1.8, 15], "900 K": [0.015, 0.15, 1.4, 12]}, "conductivity_over_relaxation_time_by_axis_1e18_per_ohm_m_s": {"best conducting": {"300 K": [0.045, 0.45, 4.4, 40], "600 K": [0.041, 0.41, 4.0, 36], "900 K": [0.034, 0.34, 3.3, 29]}, "second": {"300 K": [0.015, 0.15, 1.5, 10], "600 K": [0.012, 0.12, 1.1, 8.1], "900 K": [0.0082, 0.082, 0.79, 6.0]}, "third": {"300 K": [0.0044, 0.044, 0.43, 2.6], "600 K": [0.0034, 0.034, 0.32, 2.0], "900 K": [0.0022, 0.022, 0.21, 1.5]}}, "fermi_level_above_the_conduction_band_bottom_eV": {"300 K": [-0.11, -0.05, 0.02, 0.17], "600 K": [-0.28, -0.16, -0.03, 0.14], "900 K": [-0.48, -0.3, -0.12, 0.09]}, "conductivity_mass_in_electron_masses": {"300 K": [1.3, 1.3, 1.3, 1.6], "600 K": [1.5, 1.5, 1.5, 1.8], "900 K": [1.9, 1.9, 2.0, 2.3]}, "seebeck_mass_in_electron_masses": {"300 K": [1.8, 1.8, 1.9, 2.2], "600 K": [2.1, 2.1, 2.1, 2.6], "900 K": [2.4, 2.4, 2.4, 2.6]}, "highest_power_factor_over_relaxation_time_1e10_W_per_m_K2_s": {"300 K": 8.0, "600 K": 27, "900 K": 38}, "doping_at_that_power_factor_per_cm3": {"300 K": 2e+20, "600 K": 1e+21, "900 K": 1e+21}, "seebeck_coefficient_at_that_power_factor_microvolt_per_K": {"300 K": -130, "600 K": -132, "900 K": -176}, "gap_of_these_bands_eV": 4.18}, "structure": {"cell": {"a": 9.99, "b": 3.816, "c": 7.229, "beta": 115.86}, "sites": [["Ca", "2a", 0, 0, 0], ["Nb", "4i", 0.1799, 0, 0.6305], ["O", "4i", 0.0182, 0, 0.6888], ["O", "4i", 0.2994, 0, 0.432], ["O", "4i", 0.3377, 0, 0.8804]], "relaxed_in": "r²SCAN", "starting_structure": "a calculated one from the Alexandria database"}, "ground_state": {"method": "r²SCAN", "program": "dft", "energy_above_hull_meV_per_atom": 16, "magnetic_order": "none"}, "notes_on_the_results": {"notes": ["The bands have a gap of 4.18 eV, against a gap of 4.18 eV without spin–orbit coupling.", "Within 0.3 eV of their bottom, the conduction bands have minima at the zone-boundary point k = (1, 0, 0) (one valley) and at a point near k = (0.81, 0.32, 0.21) (2 valleys, 0.26 eV higher). Here k is in the reciprocal axes of the conventional cell. Valleys with a barrier of under 15 meV between them count as one.", "The highest power factor is sought among the dopings of 10¹⁷ to 10²¹ per cm³ that give the coefficient the carriers' own sign, and leave the Fermi level within 0.5 eV of the gap. At 600 and 900 K it is still rising at one of those limits.", "The remaining notes are on the crystal's structure and ground state.", "The crystal lies 16 meV per atom above another structure of this formula, a measured one (COD 9000191) in space group Pbcn."]}, "run_times": {"this_property": ["r²SCAN+SOC single point with band energies, 2 runs (9 atoms, 72 k-points): 8 s (bands at 104 k-points) and 18 s (bands at 166 k-points) on 16 vCPUs (AMD EPYC).", "BoltzTraP2, band interpolation and Boltzmann transport (9 atoms, 12 bands, 238 irreducible k-points): 8 s on 4 vCPUs (Intel Xeon).", "BoltzTraP2, band interpolation and search for valleys (9 atoms, 12 bands, 238 irreducible k-points): 4 s on 4 vCPUs (Intel Xeon).", "Together these used 7.7 vCPU-minutes."]}}